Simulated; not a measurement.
{"title": "HCl turning OH into H₂O, on chlorinated α-Al₂O₃(0001), with 5.1 terminal Cl and 5.1 bridging OH per nm²", "sort": "an anion's removal by an acid", "process": "chemical etching, by neutral molecules or atoms in a vacuum, with no ions, light or solvent", "equation": "*AlCl + *OH + HCl(g) → *AlCl–Cl + H₂O(g)", "notation": "A star marks an atom that is bound to the rest of the solid, a dot a dangling bond, and (g) one molecule or atom in the gas. A cation is written with every halogen that touches it, shared ones included, and without its other anions, so that isn't its valence.", "surface": "chlorinated α-Al₂O₃(0001), with 5.1 terminal Cl and 5.1 bridging OH per nm².", "molecules": ["HCl, hydrogen chloride"], "series": [{"series": "A molecule parts over two of the surface's atoms (the proton's relay: none; the surface: chlorinated α-Al₂O₃(0001), with 5.1 terminal Cl and 5.1 bridging OH per nm²; the site: 1; the cation's halogens: Cl; the atoms to which its halves are drawn: Al and OH)", "what_changes": "the etchant", "here": "HCl"}], "method": {"slab": "The slab was cut from the bulk crystal, with 4 Al–O₃–Al layers, of which the lowest is held. One HCl was split at each outer Al. Its back has the same ending, which is held too. For this record DFT relaxed all but the 49 held atoms of the slab's 168 (Al₅₆H₁₄O₈₄Cl₁₄), in a periodic cell of 12.58 by 12.58 Å at 120° (1.37 nm²) that is 27.5 Å high.", "dft": "Plane-wave PAW DFT, with a cutoff of 540 eV (around which the plane waves fade out), the Γ point alone, Gaussian smearing of 0.01 eV and a dipole correction. Each gas is one molecule in a box, at the same cutoff. Structures were converged on r²SCAN+rVV10's own forces, to 0.03 eV/Å unless a doubt says otherwise, by our optimiser, in which a learned potential only chooses the next point. Each energy is then a single point with a search for lower electronic states, magnetic ones included. The values in HSE06-D3(BJ), rev-vdW-DF2, RPBE and ωB97M-V are such single points on r²SCAN+rVV10's structures, and not those methods' own minima or saddles. RPBE has no dispersion term, so can put a state that dispersion binds, as it does a large adsorbed molecule, far too high.", "search": "Paths were searched with the potential PET-MAD (PET-MAD-S 1.6, learned from r²SCAN without spin), with D3(BJ) added. From 1 choice of reacting atoms it relaxed 152 poses with the bonds half made, tried to climb from 2 of them to saddles, and drove the bonds from 16 other starts, and found 6 paths, repeats included. 4 of the lowest paths were then tried in DFT. The record gives one that runs downhill from the gas if there is one, and otherwise the lowest, preferring those without side reactions. Each saddle has a negative curvature in DFT, and was followed down on both sides. A lower path, or another reaction altogether, may exist. Any barrier between the gas and the path's start wasn't searched for in DFT. Beside those counts, a second search from 22 new starts, with another learned potential, offered DFT one further path. The lowest product was also sought by a second search, from new starts.", "zero_point_terms": "They are harmonic, from the vibrations of 19 atoms at and around the reacting bonds, with all the others held.", "warnings": "The optimiser's points go through the program's interface for dynamics, which can warn of a trajectory's energy whenever the search jumps to an unrelated structure. A real change of electronic state at a given structure shows against its single point, and is then listed as a doubt."}, "known_errors": ["This sort of step hasn't been checked against measurements. Where 17 saddles from the same search were set against experiments, mostly for small molecules on silicon and metals, r²SCAN+rVV10's energy from the gas was off by 0.38 eV on average (70% of their mean size), and too low in 16.", "In a random 44 steps with a whole barrier, a harder search from another seed moved that by a mean 0.04 eV (3%), and lowered no highest saddle by over 0.05 eV, but in two it found only a barrier 0.3 or 0.5 eV (5 or 48%) higher. Of eight with a partial or stray path, it lowered one by 1.05 eV (75% of those barriers' mean). Of 11 with no barrier, it gave a saddle in one. ", "Energies are electronic ones, extrapolated to no smearing, with no zero-point, thermal or entropy terms and no spin–orbit coupling. They hold for this slab and coverage, and the slab's size wasn't varied for this case."], "doubts": ["Some of these results are doubtful; see the notes after them."], "reacting_bonds": {"mechanism_searched": "The molecule's Cl goes to Al. Its H goes to OH, which leaves as H₂O.", "site_and_mechanism": "over two bonded atoms", "bonds_to_form": ["Al148–Cl169", "O143–H170"], "bonds_to_break": ["Cl169–H170"], "bonds_free_to_break_or_stay": ["O143–Al119", "O143–Al121", "O143–Al148"]}, "outcome": "One saddle was found on the path. The path's end is barely a minimum, and would hardly last. Once what leaves is taken away, Cl169 moves by 1.9 Å and bonds to Al121. No path with both motions was calculated, and one may rise higher.", "values": [{"quantity": "barrier", "definition": "The energy of the saddle less that of the path's start.", "eV": {"r²SCAN+rVV10": 1.38, "HSE06-D3(BJ)": 1.42, "rev-vdW-DF2": 1.3, "RPBE": 1.39, "ωB97M-V": 1.53}, "agreement": "The slab's 4 methods with dispersion span 0.23 eV, or 17% of r²SCAN+rVV10's value.", "zero_point_term_to_add_eV": {"r²SCAN+rVV10": -0.02}}, {"quantity": "saddle's energy from the gas", "definition": "The energy of the saddle less that of the reactants apart. It's negative where the saddle lies below the gas's level.", "eV": {"r²SCAN+rVV10": 1.19, "HSE06-D3(BJ)": 1.21, "rev-vdW-DF2": 1.13, "RPBE": 1.77, "ωB97M-V": 1.39}, "agreement": "The slab's 4 methods with dispersion agree on the sign, and span 0.26 eV, or 22% of r²SCAN+rVV10's value. RPBE, without dispersion, has the same sign as r²SCAN+rVV10.", "zero_point_term_to_add_eV": {"r²SCAN+rVV10": 0.01}}, {"quantity": "reverse barrier", "definition": "The energy of the saddle less that of the path's end.", "eV": {"r²SCAN+rVV10": 0.0, "HSE06-D3(BJ)": 0.02, "rev-vdW-DF2": 0.0, "RPBE": 0.01, "ωB97M-V": 0.02}, "agreement": "The slab's 4 methods with dispersion span 0.02 eV.", "zero_point_term_to_add_eV": {"r²SCAN+rVV10": -0.04}}, {"quantity": "largest rise", "definition": "Each method's own largest rise from one state to a later one, between the reactants and the products, among the states that it calculated. In r²SCAN+rVV10 it's from the path's start to the saddle.", "eV": {"r²SCAN+rVV10": 1.38, "HSE06-D3(BJ)": 1.42, "rev-vdW-DF2": 1.3, "RPBE": 1.77, "ωB97M-V": 1.53}, "agreement": "The slab's 4 methods with dispersion span 0.23 eV, or 17% of r²SCAN+rVV10's value.", "zero_point_term_to_add_eV": {"r²SCAN+rVV10": -0.02}}, {"quantity": "adsorption energy", "definition": "The energy of the path's start less that of the reactants apart. It's negative where the gas binds, before it reacts. Only places near the reacting sites were searched.", "eV": {"r²SCAN+rVV10": -0.19, "HSE06-D3(BJ)": -0.21, "rev-vdW-DF2": -0.17, "RPBE": 0.38, "ωB97M-V": -0.14}, "agreement": "The slab's 4 methods with dispersion agree on the sign, and span 0.07 eV, or 37% of r²SCAN+rVV10's value. RPBE, without dispersion, has the opposite sign to r²SCAN+rVV10.", "zero_point_term_to_add_eV": {"r²SCAN+rVV10": 0.04}}, {"quantity": "reaction energy", "definition": "The energy of the products apart less that of the reactants apart. It's negative where the step releases energy. The surface after was relaxed from this path's end, and may not be in its lowest form.", "eV": {"r²SCAN+rVV10": 1.15, "HSE06-D3(BJ)": 0.98, "rev-vdW-DF2": 1.07, "RPBE": 1.16, "ωB97M-V": 1.12}, "agreement": "The slab's 4 methods with dispersion agree on the sign, and span 0.17 eV, or 15% of r²SCAN+rVV10's value. RPBE, without dispersion, has the same sign as r²SCAN+rVV10.", "zero_point_term_to_add_eV": {"r²SCAN+rVV10": 0.02}}, {"quantity": "reaction energy before anything leaves", "definition": "The energy of the path's end less that of the reactants apart.", "eV": {"r²SCAN+rVV10": 1.18, "HSE06-D3(BJ)": 1.19, "rev-vdW-DF2": 1.13, "RPBE": 1.76, "ωB97M-V": 1.37}, "agreement": "The slab's 4 methods with dispersion agree on the sign, and span 0.24 eV, or 20% of r²SCAN+rVV10's value. RPBE, without dispersion, has the same sign as r²SCAN+rVV10.", "zero_point_term_to_add_eV": {"r²SCAN+rVV10": 0.06}}, {"quantity": "desorption energy of what leaves", "definition": "The energy of the products apart less that of the path's end. It includes the surface's relaxation afterwards, and no barrier to it was searched for.", "eV": {"r²SCAN+rVV10": -0.04, "HSE06-D3(BJ)": -0.21, "rev-vdW-DF2": -0.06, "RPBE": -0.6, "ωB97M-V": -0.24}, "agreement": "The slab's 4 methods with dispersion agree on the sign, and span 0.20 eV. RPBE, without dispersion, has the same sign as r²SCAN+rVV10.", "zero_point_term_to_add_eV": {"r²SCAN+rVV10": -0.03}}], "rate_constants": {"about": "log₁₀ of rates in s⁻¹ over one saddle at one site, by harmonic transition-state theory. Each takes its method's energies, and r²SCAN+rVV10's quantum vibrations of the atoms that the zero-point terms cover, with those under 50 cm⁻¹ raised to that. The spread is that of the methods with dispersion. It isn't the whole error, since tunnelling, other paths, anharmonic motion and the other atoms' entropy are left out. None is given where a barrier is too low for the theory, or from a molecule that the method binds by under 3kT. They haven't been checked against measurements, and aren't rates of growth or etching.", "tables": [{"of": "From the gas over the saddle. It's for a free site and an ideal gas at 1 Torr, and holds while adsorbed molecules mostly desorb again. None is given where they would mostly fill the site.", "rates": [{"celsius": 25, "log10_per_second": {"r²SCAN+rVV10": -18.0, "HSE06-D3(BJ)": -18.5, "rev-vdW-DF2": -17.1, "RPBE": -27.9, "ωB97M-V": -21.4}, "spread_in_decades": 4.3}, {"celsius": 250, "log10_per_second": {"r²SCAN+rVV10": -9.4, "HSE06-D3(BJ)": -9.7, "rev-vdW-DF2": -8.9, "RPBE": -15.0, "ωB97M-V": -11.3}, "spread_in_decades": 2.4}, {"celsius": 600, "log10_per_second": {"r²SCAN+rVV10": -4.8, "HSE06-D3(BJ)": -4.9, "rev-vdW-DF2": -4.4, "RPBE": -8.1, "ωB97M-V": -5.9}, "spread_in_decades": 1.5}]}, {"of": "From the path's start over the saddle. The molecule can desorb instead, so this doesn't rank gases by how readily they react.", "rates": [{"celsius": 25, "log10_per_second": {"r²SCAN+rVV10": -10.9, "HSE06-D3(BJ)": -11.6, "rev-vdW-DF2": -9.5, "RPBE": null, "ωB97M-V": -13.4}, "spread_in_decades": 3.9}, {"celsius": 250, "log10_per_second": {"r²SCAN+rVV10": -1.1, "HSE06-D3(BJ)": -1.5, "rev-vdW-DF2": null, "RPBE": null, "ωB97M-V": null}}]}]}, "notes": ["A separate search over sites and conformers found no product of this equation alone that lies more than 0.05 eV below this path's."], "states": {"about": "All of these are r²SCAN+rVV10's, unless a key names another method. An atom's number is its place in the cell, and a bonded neighbour is any atom within about 1.3 times the sum of the covalent radii, which at a saddle can be a mere contact. Energies count from the surface before the step, with any arriving gas far away. An imaginary wavenumber is from DFT's curvature along a direction that the optimiser's model gave, so its size is a lower limit. Stiff vibrations are the harmonic ones above 1300 cm⁻¹, of the atoms around the reacting bonds alone. A slab's gap and edges are those of the whole thin slab at its k-points, surface states and underside included, so they aren't the material's own. Where a molecule has no bound empty level, its LUMO is a state of its box. The dipole is the whole cell's, and is positive where its positive end is on top.", "in_order": [{"state": "the surface before the step", "is": "a minimum", "lengths_Å": {"O143–Al119": 2.12, "O143–Al121": 1.93, "O143–Al148": 1.84}, "stiff_vibrations_per_cm": [3630], "bonded_neighbours_Å": {"Al119": "O129 1.86, O112 1.86, O139 1.88, O98 1.89, O102 1.90, O143 2.12", "Al121": "O137 1.78, O130 1.80, O95 1.90, O107 1.92, O143 1.93, O102 1.98", "O143": "H161 0.97, Al148 1.84, Al121 1.93, Al119 2.12", "Al148": "O135 1.74, O133 1.75, O143 1.84, Cl166 2.09"}, "bader_charges_e": {"Al119": 2.6, "Al121": 2.6, "O143": -1.52, "Al148": 2.55}, "gap_eV": {"r²SCAN+rVV10": 5.96, "HSE06-D3(BJ)": 6.88}, "band_edges_from_the_vacuum_eV": {"r²SCAN+rVV10": {"highest_filled": -8.77, "lowest_empty": -2.81}, "HSE06-D3(BJ)": {"highest_filled": -9.45, "lowest_empty": -2.58}}, "dipole_e_Å": -0.01}, {"state": "the arriving gas", "is": "a molecule of HCl", "lengths_Å": {"Cl169–H170": 1.28}, "stiff_vibrations_per_cm": [2974], "bonded_neighbours_Å": {"Cl169": "H170 1.28", "H170": "Cl169 1.28"}, "bader_charges_e": {"Cl169": -0.29, "H170": 0.29}, "homo_lumo_gap_eV": {"r²SCAN+rVV10": 7.77, "HSE06-D3(BJ)": 8.29}}, {"state": "the path's start", "is": "a minimum", "energy_eV": -0.19, "lengths_Å": {"Al148–Cl169": 3.46, "O143–H170": 3.62, "Cl169–H170": 1.31, "O143–Al119": 2.17, "O143–Al121": 1.94, "O143–Al148": 1.85}, "stiff_vibrations_per_cm": [2593, 3407], "bonded_neighbours_Å": {"Al119": "O112 1.87, O139 1.87, O129 1.88, O102 1.89, O98 1.89, O143 2.17", "Al121": "O137 1.79, O130 1.80, O95 1.92, O107 1.92, O143 1.94, O102 1.98", "O143": "H161 0.98, Al148 1.85, Al121 1.94, Al119 2.17", "Al148": "O135 1.73, O133 1.74, O143 1.85, Cl166 2.12", "Cl169": "H170 1.31", "H170": "Cl169 1.31"}, "bader_charges_e": {"Al119": 2.6, "Al121": 2.6, "O143": -1.53, "Al148": 2.56, "Cl169": -0.37, "H170": 0.35, "sum over the atoms from the gas": -0.02}, "gap_eV": {"r²SCAN+rVV10": 5.97, "HSE06-D3(BJ)": 6.89}, "dipole_e_Å": 0.16}, {"state": "the saddle", "is": "a saddle", "energy_eV": 1.19, "lengths_Å": {"Al148–Cl169": 2.31, "O143–H170": 1.14, "Cl169–H170": 1.61, "O143–Al119": 2.49, "O143–Al121": 2.03, "O143–Al148": 2.15}, "angles_deg": {"H170–Cl169–Al148": 66, "O143–Al148–Cl169": 72, "Cl169–H170–O143": 144, "Al119–O143–H170": 149, "Al121–O143–H170": 104, "Al148–O143–H170": 78}, "imaginary_wavenumber_per_cm": 103, "stiff_vibrations_per_cm": [1455, 1559, 3064], "bonded_neighbours_Å": {"Al119": "O112 1.78, O102 1.84, O98 1.86, O129 1.87, O139 1.91", "Al121": "O137 1.77, O130 1.80, O107 1.89, O95 1.91, O102 1.99, O143 2.03", "O143": "H161 1.00, H170 1.14, Al121 2.03, Al148 2.15", "Al148": "O135 1.76, O133 1.80, O143 2.15, Cl166 2.21, Cl169 2.31", "Cl169": "H170 1.61, Al148 2.31", "H170": "O143 1.14, Cl169 1.61"}, "bader_charges_e": {"Al119": 2.59, "Al121": 2.6, "O143": -1.43, "Al148": 2.55, "Cl169": -0.68, "H170": 0.56}, "gap_eV": {"r²SCAN+rVV10": 5.74, "HSE06-D3(BJ)": 6.6}, "dipole_e_Å": -0.05}, {"state": "the path's end", "is": "a minimum", "energy_eV": 1.18, "lengths_Å": {"Al148–Cl169": 2.26, "O143–H170": 1.07, "Cl169–H170": 1.72, "O143–Al119": 2.43, "O143–Al121": 2.02, "O143–Al148": 2.24}, "stiff_vibrations_per_cm": [1623, 2091, 2746], "bonded_neighbours_Å": {"Al119": "O112 1.78, O102 1.84, O98 1.86, O129 1.87, O139 1.93", "Al121": "O137 1.77, O130 1.80, O107 1.89, O95 1.91, O102 1.98, O143 2.02", "O143": "H161 1.02, H170 1.07, Al121 2.02, Al148 2.24", "Al148": "O135 1.76, O133 1.80, O143 2.24, Cl166 2.22, Cl169 2.26", "Cl169": "Al148 2.26", "H170": "O143 1.07"}, "bader_charges_e": {"Al119": 2.59, "Al121": 2.6, "O143": -1.43, "Al148": 2.54, "Cl169": -0.73, "H170": 0.6}, "gap_eV": {"r²SCAN+rVV10": 5.77, "HSE06-D3(BJ)": 6.6}, "dipole_e_Å": -0.07}, {"state": "the surface after the step", "is": "a minimum", "lengths_Å": {"Al148–Cl169": 2.15}, "bonded_neighbours_Å": {"Al119": "O112 1.81, O129 1.85, O139 1.86, O102 1.88, O98 1.88", "Al121": "O137 1.77, O130 1.79, O95 1.88, O107 1.91, O102 1.99, Cl169 2.52", "Al148": "O135 1.74, O133 1.74, Cl166 2.12, Cl169 2.15", "Cl169": "Al148 2.15, Al121 2.52"}, "bader_charges_e": {"Al119": 2.59, "Al121": 2.58, "Al148": 2.54, "Cl169": -0.85}, "gap_eV": {"r²SCAN+rVV10": 5.91, "HSE06-D3(BJ)": 6.81}, "band_edges_from_the_vacuum_eV": {"r²SCAN+rVV10": {"highest_filled": -8.72, "lowest_empty": -2.81}, "HSE06-D3(BJ)": {"highest_filled": -9.39, "lowest_empty": -2.58}}, "dipole_e_Å": -0.02, "other_bonds_since_the_reactants": "Al121–Cl169 formed"}, {"state": "the leaving gas", "is": "a molecule of H₂O", "lengths_Å": {"O143–H170": 0.96}, "stiff_vibrations_per_cm": [1642, 3812, 3913], "bonded_neighbours_Å": {"O143": "H170 0.96, H161 0.96", "H170": "O143 0.96"}, "bader_charges_e": {"O143": -1.13, "H170": 0.57}, "homo_lumo_gap_eV": {"r²SCAN+rVV10": 7.22, "HSE06-D3(BJ)": 7.97}}]}, "structures": {"about": "Positions in Å of the reacting groups and the atoms that hold them, with the vacuum along +z. The minima and saddles are r²SCAN+rVV10's. The slab is periodic in its plane, so two bonded atoms may be printed a cell apart.", "the path's start": "O95 8.36 0.07 13.08; O98 7.45 4.73 13.06; O102 6.73 2.05 13.10; O107 9.17 2.51 13.10; O112 4.68 4.06 13.12; Al119 6.25 3.63 14.03; Al121 8.14 1.48 14.37; O129 5.20 2.61 15.20; O130 9.70 1.05 15.16; O133 8.77 5.72 15.13; O135 10.59 3.51 15.15; O137 6.98 0.43 15.23; O139 6.08 5.09 15.19; O143 7.83 3.08 15.42; Al148 9.20 4.22 15.89; H161 7.31 2.98 16.25; Cl166 9.83 4.77 17.84; Cl169 7.12 3.25 18.48; H170 6.15 2.38 18.56", "the saddle": "O95 8.36 0.08 13.06; O98 7.46 4.71 13.05; O102 6.74 2.05 13.06; O107 9.18 2.52 13.13; O112 4.63 4.09 13.06; Al119 6.17 3.63 13.83; Al121 8.15 1.49 14.34; O129 5.21 2.62 15.08; O130 9.68 1.06 15.18; O133 8.80 5.65 15.22; O135 10.62 3.55 15.27; O137 6.99 0.44 15.18; O139 6.12 4.99 15.17; O143 7.83 3.05 15.59; Al148 9.41 4.33 16.28; H161 7.05 3.66 15.79; Cl166 10.31 5.64 17.81; Cl169 8.85 2.89 18.00; H170 8.05 2.63 16.63", "the path's end": "O95 8.36 0.08 13.06; O98 7.46 4.71 13.06; O102 6.74 2.05 13.05; O107 9.18 2.52 13.13; O112 4.63 4.09 13.06; Al119 6.17 3.62 13.82; Al121 8.14 1.49 14.33; O129 5.20 2.62 15.07; O130 9.67 1.07 15.18; O133 8.81 5.66 15.24; O135 10.62 3.56 15.28; O137 6.99 0.44 15.18; O139 6.14 4.98 15.18; O143 7.80 3.06 15.54; Al148 9.45 4.36 16.32; H161 7.08 3.76 15.71; Cl166 10.43 5.66 17.83; Cl169 8.73 3.05 18.01; H170 7.94 2.68 16.53"}, "notes_on_the_results": {"doubts": ["What leaves is still bonded at the path's end (Al121–O143), yet its leaving costs little or nothing. The surface's rearrangement afterwards probably hides that cost, so the desorption energy and the largest rise may be far too low."]}, "run_times": ["search for the step's paths with the learned potential PET-MAD and D3(BJ) (170 atoms): 6,169 s on 16 vCPUs (AMD EPYC).", "starts for a second search with the learned potential PET-MAD and D3(BJ) (170 atoms): 530 s on 8 vCPUs (AMD EPYC).", "searches for saddles and their ends with a learned potential, and not DFT (170 atoms): 34 s on one shared H100.", "single points on a second search's paths with the learned potential PET-MAD and D3(BJ) (170 atoms): 176 s on 4 vCPUs (AMD EPYC).", "r²SCAN+rVV10 relaxation, with the learned potential PET-MAD choosing the steps, 8 runs (167 to 170 atoms): 78 to 273 s each on 16 vCPUs (AMD EPYC, AMD EPYC 9755, Intel Xeon).", "r²SCAN+rVV10 single point, with a search for lower electronic states, 11 runs (167 to 170 atoms): 48 to 240 s each on 16 vCPUs (AMD EPYC, AMD EPYC 9755, Intel Xeon).", "r²SCAN+rVV10 relaxation of a molecule in the DFT code, with the learned potential PET-MAD choosing the steps, 2 runs (2 to 3 atoms): 11 to 13 s each on 8 vCPUs (AMD EPYC).", "r²SCAN+rVV10 single point of a molecule in the DFT code, with a search for lower electronic states, 2 runs (2 to 3 atoms): 15 to 33 s each on 8 vCPUs (AMD EPYC, Intel Xeon).", "r²SCAN+rVV10 search for saddles and their ends in the DFT code, with the learned potential PET-MAD choosing the steps (170 atoms): 1,701 s on 16 vCPUs (AMD EPYC).", "search for the lowest product with the learned potential PET-MAD and D3(BJ) (170 atoms): 442 s on 16 vCPUs (AMD EPYC).", "first guesses at the step's saddles with the learned potential PET-MAD and D3(BJ) (170 atoms): 613 s on 16 vCPUs (AMD EPYC).", "relaxations with a learned potential, and not DFT (167 atoms): 27 s on one shared H100.", "checks of the proposed structures with the learned potential PET-MAD and D3(BJ) (170 atoms): 64 s on 8 vCPUs (AMD EPYC).", "relaxations with the learned potential PET-MAD and D3(BJ) (167 atoms): 92 s on 8 vCPUs (AMD EPYC).", "rev-vdW-DF2 single point of a molecule in the DFT code, with a search for lower electronic states, 2 runs (2 to 3 atoms): 12 to 20 s each on 8 vCPUs (AMD EPYC, Intel Xeon).", "RPBE single point of a molecule in the DFT code, with a search for lower electronic states, 2 runs (2 to 3 atoms): 6 to 11 s each on 8 vCPUs (AMD EPYC, Intel Xeon).", "HSE06-D3(BJ) single point of a molecule in the DFT code, with a search for lower electronic states, 2 runs (2 to 3 atoms): 14 to 18 s each on 8 vCPUs (AMD EPYC, Intel Xeon).", "ωB97M-V single point of a molecule in the DFT code, with a search for lower electronic states, 2 runs (2 to 3 atoms): 33 to 59 s each on 8 vCPUs (AMD EPYC, Intel Xeon).", "rev-vdW-DF2 single point, with a search for lower electronic states (168 atoms): 90 s on 16 vCPUs (Intel Xeon).", "RPBE single point, with a search for lower electronic states (168 atoms): 49 s on 16 vCPUs (Intel Xeon).", "HSE06-D3(BJ) single point, with a search for lower electronic states (168 atoms): 211 s on 16 vCPUs (AMD EPYC).", "ωB97M-V single point, with a search for lower electronic states (168 atoms): 738 s on 16 vCPUs (AMD EPYC 9R45).", "rev-vdW-DF2 single points on 4 structures in the DFT code, with a search for lower electronic states (170 atoms): 329 s on 16 vCPUs (Intel Xeon).", "RPBE single points on 4 structures in the DFT code, with a search for lower electronic states (170 atoms): 278 s on 16 vCPUs (Intel Xeon).", "HSE06-D3(BJ) single points on 4 structures in the DFT code, with a search for lower electronic states (170 atoms): 1,578 s on 16 vCPUs (Intel Xeon).", "ωB97M-V single points on 4 structures in the DFT code, with a search for lower electronic states (170 atoms): 3,144 s on 16 vCPUs (AMD EPYC).", "r²SCAN+rVV10 force constants by finite differences in the DFT code, 5 runs (167 to 170 atoms): 1,604 to 4,077 s each on 16 vCPUs (Intel Xeon).", "r²SCAN+rVV10 force constants by finite differences in the DFT code, 2 runs (2 to 3 atoms): 27 to 69 s each on 8 vCPUs (AMD EPYC, Intel Xeon)."]}